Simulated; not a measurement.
{"formula": "Y3AlGe2", "space_group": "Pnma", "property": "magnetic ground state among collinear orders", "method": {"name": "r²SCAN", "program": "dft", "known_error": "On metals with no moment on V to Ni or in an f shell in our tests, it told rightly whether a magnet has a net moment or is an antiferromagnet in 4 of 7, gave moments to 7 of 18 that have no magnetic order, and made weak magnets' moments several times too large. Its competing phases and elements may have used any of our builds. Put on one zero, their energies agreed within 0.13 meV per atom in nine of ten, but about one magnetic run in fifty ended in another state."}, "notes": ["The moments are spins alone, and a site's is that within a sphere whose radius is about 0.4 of its atom's shortest bond.", "A label such as Y1 counts that element's sites, in the structure's order.", "The polarisation is averaged over about 0.1 eV."], "caution": "Some of these results are doubtful; see the notes after them.", "values": {"magnetic_order": "ferromagnetic", "kind_of_order_is_decided_in_this_method": false, "net_moment_μB_per_formula_unit": 0.5, "magnetisation_T": 0.041, "site_moments_μB": {"Y1": 0.11, "Y2": 0.07}, "spin_polarisation_at_fermi_level_percent": 19, "list_of_orders": [{"order": "parallel spins", "energy_meV_per_magnetic_atom": 0}, {"order": "no moments", "energy_meV_per_magnetic_atom": 8.2}]}, "structure": {"cell": {"a": 11.591, "b": 4.17, "c": 11.695}, "sites": [["Y", "4c", 0.0583, 0.25, 0.118], ["Y", "4c", 0.1984, 0.25, 0.7997], ["Y", "4c", 0.3768, 0.25, 0.0608], ["Al", "4c", 0.1349, 0.25, 0.3672], ["Ge", "4c", 0.312, 0.25, 0.4947], ["Ge", "4c", 0.4771, 0.25, 0.8146]], "relaxed_in": "r²SCAN", "starting_structure": "a calculated one from the Alexandria database"}, "ground_state": {"method": "r²SCAN", "program": "dft", "energy_above_hull_meV_per_atom": 86}, "notes_on_the_results": {"notes": ["By their coarse meshes of k-points, the list's energies can be several meV off.", "The magnetic order is undecided, since a rougher run with opposed spins, which are slight within the atomic spheres, ended near or below parallel spins and wasn't followed up. The values are for the lowest of the other states. DFT often gives a metal weak moments that the real one lacks, so this one's may not be real.", "No state is clearly lower than this one, of those found from eight collinear starts. The list's distances and energies, per magnetic atom, are from rougher runs with fewer k-points, on the structure relaxed from parallel spins. With the two compared states relaxed and with the full k-points, the best other state lies 6.3 meV per magnetic atom higher. One rougher run, whose opposed spins are slight within the atomic spheres, ended 1.6 meV per magnetic atom below parallel spins, and isn't counted among the other states. So parallel spins may lead by less or not at all. The atoms that count as magnetic here are 2/3 of the Y."]}}